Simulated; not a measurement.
{"formula": "HfFe4Al", "space_group": "F-43m", "property": "magnetic ground state among collinear orders", "method": {"name": "r²SCAN", "program": "dft", "known_error": "On metals of V to Ni other than oxides and halides in our tests, it told rightly whether a magnet has a net moment or is an antiferromagnet in 82 of 96, made strong magnets' net moments 14% too large on average, and gave moments to 13 of 22 that have no magnetic order. Its competing phases and elements may have used any of our builds. Put on one zero, their energies agreed within 0.13 meV per atom in nine of ten, but about one magnetic run in fifty ended in another state."}, "notes": ["The moments are spins alone, and a site's is that within a sphere whose radius is about 0.4 of its atom's shortest bond.", "The values with spin–orbit coupling rest on a further run, with no atom moved and the spins started along c. All the others leave it out.", "Moments that are too large can reverse the polarisation's sign, as they do in iron.", "r²SCAN puts the magnetic metals Cr, Fe and Co too low in energy beside many of their compounds, so one that has been made can seem unstable, most of all where that element is among its competing phases.", "In our tests r²SCAN made most magnetic metals' net moments too large, a few by over half. A weak moment can be several times too large, and even a large one may not be real."], "caution": "Some of these results are doubtful; see the notes after them.", "values": {"magnetic_order": "ferrimagnetic", "kind_of_order_is_decided_in_this_method": true, "net_moment_μB_per_formula_unit": 7.46, "magnetisation_T": 1.08, "site_moments_μB": {"Hf": -0.52, "Fe": 2.25, "Al": -0.15}, "spin_polarisation_at_fermi_level_percent": -16, "with_spin_orbit": {"sizes_of_spin_moments_μB": {"Hf": 0.52, "Fe": 2.24}, "net_spin_moment_μB_per_formula_unit": 7.46}, "without_it_on_the_same_k_points": {"sizes_of_spin_moments_μB": {"Hf": 0.52, "Fe": 2.24}, "net_spin_moment_μB_per_formula_unit": 7.45}, "list_of_orders": [{"order": "parallel spins on Fe with Hf opposed", "energy_meV_per_magnetic_atom": 0}, {"order": "spins opposed in half of the Fe–Fe pairs at 2.41 Å and none at 2.43 Å", "energy_meV_per_magnetic_atom": 80}, {"order": "spins opposed in 2/3 of the Fe–Fe pairs at 2.41 Å and none at 2.43 Å", "energy_meV_per_magnetic_atom": 112}, {"order": "spins opposed in none of the Fe–Fe pairs at 2.41 Å and half at 2.43 Å", "energy_meV_per_magnetic_atom": 117}]}, "structure": {"cell": {"a": 6.846}, "sites": [["Hf", "4a", 0, 0, 0], ["Fe", "16e", 0.6245, 0.6245, 0.6245], ["Al", "4c", 0.25, 0.25, 0.25]], "relaxed_in": "r²SCAN", "starting_structure": "a calculated one from the Alexandria database"}, "ground_state": {"method": "r²SCAN", "program": "dft", "energy_above_hull_meV_per_atom": 45}, "notes_on_the_results": {"notes": ["By their coarse meshes of k-points, the list's energies can be several meV off.", "The polarisation is averaged over about 0.1 eV, and is negative since it favours the minority spin.", "This is the lowest state found from 14 collinear starts. The list's distances and energies, per Fe, are from rougher runs with fewer k-points, on the structure relaxed from parallel spins. With the two compared states relaxed and with the full k-points, the best other state whose large spins aren't parallel lies 71 meV per Fe higher. The list leaves out further states, from +183 up."]}}